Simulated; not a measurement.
{"formula": "La2Ir3PdGa4", "space_group": "P-4m2", "property": "optical response and colour of a metal", "method": {"name": "r²SCAN", "program": "dft", "known_error": "In our tests on 21 metals, its reflectance near 633 nm missed the measured one by 4 percentage points in the median, but by 19 to 28 in copper, TiN and AuAl₂, and in an earlier test by 38 in VN."}, "notes": ["The spectrum is that of independent particles, without local fields or spin–orbit coupling. The free electrons' damping isn't calculated, but taken as 0.1 eV. The transitions between bands are smeared by 0.1 eV, and their lifetimes, which would smooth peaks and dips, are left out.", "A reflectance is a flat surface's at normal incidence, and the colour is that of its mirror reflection in daylight. They and ε are means over polarisations. The film is free-standing and has that mean ε, and the sunlight is AM1.5G. The sphere is far smaller than the wavelength, and a value for a range is a mean over photon energy. The dip is the lowest clear local minimum from 390 to 750 nm, and its place is only rough.", "r²SCAN misplaces the f levels of La, so the transitions from or to them are unreliable.", "The lowest plasmon is taken as the first energy at which ε₁ rises through zero with an ε₂ under 2, or under 5 if that zero is sharp. The strongest peak of energy loss can lie far higher. Over 8 eV ε₁ often grazes zero, so the plasmon can be many eV wide, and another zero could have counted. Its energy hasn't been tested against measurement."], "values": {"unscreened_plasma_energy_of_free_electrons_eV": 3.8, "least_unscreened_plasma_energy_over_polarisations_eV": 2.7, "polarisation_of_plasmon_and_onset": "across c", "lowest_plasmon_eV": 13.38, "interband_onset_eV": null, "reflectance_percent": {"450 nm": 53, "550 nm": 53, "633 nm": 49, "650 nm": 51}, "permittivity_at_633_nm": {"ε1": 0.54, "ε2": 16}, "dip_in_reflectance": {"wavelength_nm": 620, "reflectance_percent": 49}, "interband_ε2": {"0.5 eV": 77, "0.75 eV": 56, "1 eV": 36, "1.25 eV": 25, "1.5 eV": 22, "2 eV": 16, "3 eV": 13, "5 eV": 7.2}, "colour_CIELAB": {"L*": 78, "a*": -4, "b*": -1, "C*": 4}, "sunlight_absorbed_by_an_opaque_piece_percent": 40, "daylight_through_a_10_nm_film_percent": 24, "width_of_hyperbolic_range_eV": 0.0, "absorption_of_a_small_sphere_in_water_um2_per_um3": {"400 to 700 nm": 16, "700 to 1350 nm": 5.8}, "mean_interband_ε2_from_800_to_2500_nm": 41}, "structure": {"cell": {"a": 4.289, "c": 10.348}, "sites": [["La", "2g", 0, 0.5, 0.2504], ["Ir", "1a", 0, 0, 0], ["Ir", "2g", 0, 0.5, 0.6316], ["Pd", "1b", 0.5, 0.5, 0], ["Ga", "1c", 0.5, 0.5, 0.5], ["Ga", "1d", 0, 0, 0.5], ["Ga", "2g", 0, 0.5, 0.8738]], "relaxed_in": "r²SCAN", "starting_structure": "a calculated one from the Alexandria database"}, "ground_state": {"method": "r²SCAN", "program": "dft", "energy_above_hull_meV_per_atom": 4, "magnetic_order": "none"}, "notes_on_the_results": {"notes": ["The free electrons' plasma energy is 3.80 eV (4.3 across c and 2.7 along c). The plasmon is given for light polarised across c, where the crystal conducts best. That polarisation's ε₁ first rises through zero at 1.93 eV, but with an ε₂ of 17 that is too damped to count as a plasmon. The lowest zero that is sharp, or has little loss, is the plasmon at 13.38 eV.", "For light polarised across c, the ε₂ of the transitions between bands is already over 1 at 0.3 eV, the lowest energy that is looked at, so no onset is given. A clear window, in which it stays under 1 just above the plasmon, is looked for only where the plasmon lies under 5 eV.", "At 633 nm, depending on the polarisation, it reflects 50% across c and 47% along c, a contrast of 3 points.", "The absorption of a small sphere of it in water has no strong, clear peak between 0.5 and 5 eV, but rises to 67 μm² per μm³ by 5 eV. The sphere's plasmon needs ε₁ near −3.5 and a small ε₂.", "From 5.53 eV to 6.67 eV, ε₁ is negative for one polarisation and positive for another, and that is the widest of several such stretches. But to count as hyperbolic it has to be larger in size than ε₂ in both, and no such range is 0.05 eV wide. Within that stretch it comes nearest at 5.99 eV, where ε is 1.0 + 5.2i across c and −1.1 + 5.7i along c."]}, "run_times": {"this_property": ["r²SCAN single point with independent-particle optics (10 atoms, 294 k-points, 147-point k-mesh for the optics, 177 bands, k·p interpolation between the k-points): 2.0 min on 4 vCPUs (AMD EPYC)."]}}